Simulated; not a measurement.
{"formula": "GaAs", "crystal": "GaAs", "space_group": "F-43m", "property": "how much a point defect lowers the lattice thermal conductivity", "of": {"defect": "F between the atoms", "charge": -1, "unpaired_electrons": 0, "masses_amu": {"F": 19.0}, "1e20_per_cm3_as_percent_of_the_atoms": 0.23}, "series": ["Defects between the atoms in GaAs, at a charge of −1, as scatterers of heat", "F between the atoms in GaAs, at each charge, as a scatterer of heat", "F between the atoms in different crystals, at a charge of −1, as a scatterer of heat"], "method": {"programs": "VASP 6.6.1 for the forces, phono3py 4.13 for three-phonon scattering and the Boltzmann equation, FourPhonon 1.3 for four-phonon scattering, and our own scripts for the sum over the three lowest branches, isotope scattering (by Tamura's formula), relaxations, force constants and T-matrix", "steps": ["The defect's spin and starting structure were taken from a separate search of ours in VASP, among several structures. By that search's energies in r²SCAN, set against HSE06's band edges, this is its stable charge for Fermi levels from 0.1 to 1.36 eV above the valence-band top, in a gap of 1.36 eV.", "It was relaxed in r²SCAN in supercells of 64 and 216 sites, and from r²SCAN's structure in HSE06 and in PBEsol in 64, each at that method's own lattice constants, in a uniform background charge. Since one k-point can distort a defect in the small supercell, r²SCAN relaxed it there with 4 symmetric ones, and the force that one alone then leaves was taken out of the other two methods' relaxations. Its distances and stretching constants are given for the large supercell in r²SCAN, and for the small one in the other two.", "In each of those, force constants were calculated for the guest and its first neighbours, and for any far-moved or spin-bearing atoms and their neighbours, by moves of ±0.02 Å, with symmetry used for equivalent atoms. HSE06 and PBEsol take the change from the small supercell to the large one from r²SCAN. Further out, to about 11 Å, the change in the force constants comes from the defect's strain and the pure crystal's third-order constants.", "Each phonon's rate of scattering is the T-matrix's, which holds to all orders for one defect in an endless crystal (after Mingo and others, 2010). It's averaged over the defect's orientations, multiplied by the concentration, and added to the phonon's other rates. A rate that is given for a frequency is a weighted mean over the phonons within about 12% of it, each scaled to it as the fourth power (or within about 20% and as the square, for the pure crystal's). So near a sharp resonance it can be far from the rate at that very frequency. Mass and bonds interfere, so their separate parts don't add up to the whole. A resonance here is a frequency at which one scattering channel's phase shift rises through an odd multiple of π/2, where that channel scatters as strongly as it can. It may be sharp or very broad, and is counted only if the shift goes on by at least 0.1π before it falls back. The shifts are found with the crystal's spectrum smoothed over about 0.2% of its highest frequency, so a resonance that needs a sharper feature of that spectrum, such as a flat band's edge, isn't counted. In 200 tests on coarser grids of frequencies and wavevectors, 96% gave the same result within 3%. In the others the lowest resonance moved by up to 60%, or was found on only one grid.", "The pure crystal was relaxed in each method, at 0 K and with no thermal expansion. HSE06's was relaxed in r²SCAN with the hybrid's change in the forces and stress added, as found in a supercell of 64 atoms.", "Its harmonic force constants come from moving each atom by ±0.02 Å, in r²SCAN in a supercell of 216 atoms. HSE06's and PBEsol's are those, plus the method's own difference from r²SCAN in 64 atoms. Each supercell has one k-point, away from Γ, and a cutoff of 420 eV. The host's Ga has its d shell in the PAW core. The dipoles' long-range part has VASP's Born charges in PBEsol, and the electronic permittivity in r²SCAN from our DFT code. It's multiplied by 1.01 in HSE06 and 0.88 in PBEsol, as fitted to their distant force constants.", "Its third- and fourth-order constants were fitted to the forces in small, randomly shaken supercells, in r²SCAN and in PBEsol. HSE06 has no fit of its own. It takes r²SCAN's, with the third order multiplied by 1.03, the ratio of the two methods' cubic forces in one shaken supercell.", "The conductivity is the lattice's alone, with three-phonon, four-phonon and natural isotope scattering, and is a mean over directions unless one is named. Relaxation times were summed over a mesh of 29,791 wavevectors, except in the three lowest branches, which our own script summed over 6,000 distinct ones that crowd towards Γ. There the three- and four-phonon rates are interpolated, with the three-phonon ones near Γ calculated on meshes two and four times as fine. For longer waves than were calculated, both are taken to fall as the square of the frequency. What the full solution of the Boltzmann equation adds to the relaxation times' result was taken from a mesh of 9,261 wavevectors, and the tunnelling between branches was added."], "known_error": "This method missed our pass mark against measurements at 300 K. For 11 impurities that give few free carriers, r²SCAN's added thermal resistivity is typically off by a factor of 1.6, either way, where the mark was 1.5. The worst three are off by 2.5 to 3, and the conductivity itself typically by 22%. Of 21 pairs of their samples that differ clearly, 15 are in the right order. A twelfth impurity gave no result. No interstitial is in that check. It's much worse for dopants that give free carriers. For five in Si, 3C-SiC and GaN, the measured added resistivity is typically four times r²SCAN's, and can be far more, probably because the carriers' own scattering is left out. So these values aren't those of a crystal with that many free carriers. The change in the force constants is cut off beyond the nearest atoms, in every method alike. Against r²SCAN's own forces for a frozen sound wave, on ten dopants, that put the bonds' part of the scattering off by about 10% in the middle of the acoustic band, and by a typical factor of 1.5 (2.7 at worst) at the lowest frequencies tested, either way. Against published calculations of 12 defects, r²SCAN's added resistivity is within 40% for nine. For three shallow dopants it's about two to four times smaller than theirs, which we haven't explained."}, "results": {"r²SCAN": {"mean_conductivity_at_300_K_without_free_carriers_W_per_m_K": {"pure": 43.2, "1e17 per cm³": 43.0, "1e18 per cm³": 42.2, "1e19 per cm³": 38.1, "1e20 per cm³": 24.9, "1e21 per cm³": 10.3}, "defects_per_cm3_that_lower_it_by": {"a tenth": 7.8e+18, "half": 1.6e+20}, "with_1e20_defects_per_cm3": {"fall_at_300_K_percent": 42, "added_thermal_resistivity_at_300_K_m_K_per_kW": 17, "conductivity_at_300_K_with_part_of_the_scattering_W_per_m_K": {"the change of the bonds alone, as if the guest had no mass": 25.0}, "other_conductivities_W_per_m_K": {"at 200 K": {"pure": 70.5, "with_defects": 34.4}, "at 400 K": {"pure": 30.7, "with_defects": 19.6}, "at 600 K": {"pure": 19.0, "with_defects": 13.7}, "with boundaries that limit free paths to 20 nm, at 300 K": {"pure": 7.19, "with_defects": 5.58}, "with boundaries that limit free paths to 100 nm, at 300 K": {"pure": 16.6, "with_defects": 11.0}, "with boundaries that limit free paths to 1000 nm, at 300 K": {"pure": 31.2, "with_defects": 17.6}}, "below_which_half_of_the_heat_is_carried_by_relaxation_times_at_300_K": {"frequency_THz": {"pure": 1.8}, "free_path_nm": {"pure": 190}}, "mean_scattering_rates_of_phonons_at_300_K_per_ns": {"0.5 THz": {"by_the_defects": 0.066, "by_their_bonds_alone": 0.064, "in_the_pure_crystal": 2.2}, "1 THz": {"by_the_defects": 59, "by_their_bonds_alone": 36, "in_the_pure_crystal": 4.8}, "1.5 THz": {"by_the_defects": 11, "by_their_bonds_alone": 15, "in_the_pure_crystal": 9.0}, "2 THz": {"by_the_defects": 38, "by_their_bonds_alone": 39, "in_the_pure_crystal": 30}, "3 THz": {"by_the_defects": 40, "by_their_bonds_alone": 37, "in_the_pure_crystal": 49}, "4 THz": {"by_the_defects": 11, "by_their_bonds_alone": 9.1, "in_the_pure_crystal": 85}}}, "lowest_resonance": {"frequency_THz": 1.1}, "the_guest's_neighbours": [{"to": "4 Ga", "distance_Å": 2.31, "stretching_constant_eV_per_Å2": -0.9}, {"to": "6 As", "distance_Å": 2.91, "stretching_constant_eV_per_Å2": 1.8}], "principal_stiffnesses_against_moving_that_atom_alone_eV_per_Å2": {"F": [3.4, 3.4, 3.4]}}, "HSE06": {"mean_conductivity_at_300_K_without_free_carriers_W_per_m_K": {"pure": 46.9, "1e17 per cm³": 46.8, "1e18 per cm³": 45.8, "1e19 per cm³": 41.2, "1e20 per cm³": 26.8, "1e21 per cm³": 11.1}, "defects_per_cm3_that_lower_it_by": {"a tenth": 7.3e+18, "half": 1.5e+20}, "with_1e20_defects_per_cm3": {"fall_at_300_K_percent": 43, "added_thermal_resistivity_at_300_K_m_K_per_kW": 16, "conductivity_at_300_K_with_part_of_the_scattering_W_per_m_K": {"the change of the bonds alone, as if the guest had no mass": 26.9}, "other_conductivities_W_per_m_K": {"at 200 K": {"pure": 76.5, "with_defects": 36.9}, "at 400 K": {"pure": 33.4, "with_defects": 21.2}, "at 600 K": {"pure": 20.8, "with_defects": 14.8}, "with boundaries that limit free paths to 20 nm, at 300 K": {"pure": 7.42, "with_defects": 5.76}, "with boundaries that limit free paths to 100 nm, at 300 K": {"pure": 17.3, "with_defects": 11.4}, "with boundaries that limit free paths to 1000 nm, at 300 K": {"pure": 33.3, "with_defects": 18.6}}, "below_which_half_of_the_heat_is_carried_by_relaxation_times_at_300_K": {"frequency_THz": {"pure": 1.8}, "free_path_nm": {"pure": 220}}, "mean_scattering_rates_of_phonons_at_300_K_per_ns": {"0.5 THz": {"by_the_defects": 0.062, "by_their_bonds_alone": 0.06, "in_the_pure_crystal": 1.9}, "1 THz": {"by_the_defects": 31, "by_their_bonds_alone": 18, "in_the_pure_crystal": 4.4}, "1.5 THz": {"by_the_defects": 12, "by_their_bonds_alone": 16, "in_the_pure_crystal": 7.9}, "2 THz": {"by_the_defects": 34, "by_their_bonds_alone": 35, "in_the_pure_crystal": 27}, "3 THz": {"by_the_defects": 41, "by_their_bonds_alone": 38, "in_the_pure_crystal": 50}, "4 THz": {"by_the_defects": 9.2, "by_their_bonds_alone": 7.8, "in_the_pure_crystal": 70}}}, "lowest_resonance": {"frequency_THz": 1.1}, "the_guest's_neighbours": [{"to": "4 Ga", "distance_Å": 2.32, "stretching_constant_eV_per_Å2": -1.0}, {"to": "6 As", "distance_Å": 2.9, "stretching_constant_eV_per_Å2": 1.8}], "principal_stiffnesses_against_moving_that_atom_alone_eV_per_Å2": {"F": [3.3, 3.3, 3.3]}}, "PBEsol": {"mean_conductivity_at_300_K_without_free_carriers_W_per_m_K": {"pure": 36.9, "1e17 per cm³": 36.8, "1e18 per cm³": 36.2, "1e19 per cm³": 32.8, "1e20 per cm³": 22.6, "1e21 per cm³": 10.6}, "defects_per_cm3_that_lower_it_by": {"a tenth": 8.4e+18, "half": 2e+20}, "with_1e20_defects_per_cm3": {"fall_at_300_K_percent": 39, "added_thermal_resistivity_at_300_K_m_K_per_kW": 17, "conductivity_at_300_K_with_part_of_the_scattering_W_per_m_K": {"the change of the bonds alone, as if the guest had no mass": 22.8}, "other_conductivities_W_per_m_K": {"at 200 K": {"pure": 61.0, "with_defects": 32.1}, "at 400 K": {"pure": 26.2, "with_defects": 17.5}, "at 600 K": {"pure": 16.1, "with_defects": 12.0}, "with boundaries that limit free paths to 20 nm, at 300 K": {"pure": 6.14, "with_defects": 4.87}, "with boundaries that limit free paths to 100 nm, at 300 K": {"pure": 13.6, "with_defects": 9.24}, "with boundaries that limit free paths to 1000 nm, at 300 K": {"pure": 25.8, "with_defects": 15.1}}, "below_which_half_of_the_heat_is_carried_by_relaxation_times_at_300_K": {"frequency_THz": {"pure": 1.6}, "free_path_nm": {"pure": 250}}, "mean_scattering_rates_of_phonons_at_300_K_per_ns": {"0.5 THz": {"by_the_defects": 0.053, "by_their_bonds_alone": 0.052, "in_the_pure_crystal": 1.9}, "1 THz": {"by_the_defects": 5.9, "by_their_bonds_alone": 5.5, "in_the_pure_crystal": 5.0}, "1.5 THz": {"by_the_defects": 21, "by_their_bonds_alone": 25, "in_the_pure_crystal": 11}, "2 THz": {"by_the_defects": 46, "by_their_bonds_alone": 46, "in_the_pure_crystal": 44}, "3 THz": {"by_the_defects": 30, "by_their_bonds_alone": 28, "in_the_pure_crystal": 70}, "4 THz": {"by_the_defects": 12, "by_their_bonds_alone": 9.8, "in_the_pure_crystal": 130}}}, "lowest_resonance": {"frequency_THz": 1.2}, "the_guest's_neighbours": [{"to": "4 Ga", "distance_Å": 2.32, "stretching_constant_eV_per_Å2": -0.7}, {"to": "6 As", "distance_Å": 2.91, "stretching_constant_eV_per_Å2": 1.5}], "principal_stiffnesses_against_moving_that_atom_alone_eV_per_Å2": {"F": [3.1, 3.1, 3.1]}}}, "agreement": "At 300 K, 1e20 of these defects per cm³ lower the mean conductivity by 42% in r²SCAN, 43% in HSE06 and 39% in PBEsol. So the methods agree closely on the added resistivity, whose largest value is 1.08 times the smallest. The lowest resonance is at 1.1 THz in r²SCAN, 1.1 THz in HSE06 and 1.2 THz in PBEsol.", "structure": {"host": {"cell_in_Å": {"r²SCAN": {"a": 5.672}, "HSE06": {"a": 5.667}, "PBEsol": {"a": 5.683}}, "sites_in_r²SCAN": [["Ga", "4a", 0.0, 0.0, 0.0], ["As", "4c", 0.25, 0.25, 0.25]], "starting_structure": "a measured one from the Crystallography Open Database"}, "the_guest's_place_in_r²SCAN_as_fractions_of_the_cell": [0.25, 0.25, 0.75], "nearby_atoms_in_r²SCAN_in_Å_from_the_guest_with_x_along_a_and_y_in_the_plane_of_a_and_b": [["F", 0.0, 0.0, 0.0], ["Ga", -1.33, -1.33, 1.33], ["Ga", 1.33, 1.33, 1.33], ["Ga", -1.33, 1.33, -1.33], ["Ga", 1.33, -1.33, -1.33], ["As", 0.0, 0.0, 2.91], ["As", -2.91, 0.0, 0.0], ["As", 0.0, 2.91, 0.0], ["As", 0.0, -2.91, 0.0], ["As", 2.91, 0.0, 0.0], ["As", 0.0, 0.0, -2.91]]}, "notes": {"on all the methods": ["These values are for this defect alone, spread at random, with no clusters or precipitates. The higher concentrations may be far more than the crystal can dissolve.", "A charged defect comes with free carriers or with other defects that balance its charge, and their own scattering is left out, as is any heat that carriers conduct. For a shallow dopant, the free carriers can scatter more than the dopant does.", "The charge's pull on the ions is included only within the supercell. In 16 tests in r²SCAN, carrying it on to 11 Å by Coulomb's law typically raised the added resistivity by about 10% (from −4 to +21%), so it's probably a little low here, unless other charges screen that pull. The rates at the lowest frequencies typically rose by half, and at most nearly threefold, while some others fell. In 56 more tests it moved the lowest resonance by over 10% in about a tenth, and at most by a factor of two.", "Spin–orbit coupling is left out.", "In r²SCAN, the added resistivity at 1e20 per cm³ changes by 1.1% without the finest mesh of wavevectors, by relaxation times.", "The pure crystal's own force constants and scattering rates were calculated once beforehand, in 113 core-hours, which the runs below leave out.", "VASP prints its BRMIX warning once in a charged cell's first, rough run, since that starts from neutral atoms' density. That one is harmless."], "on r²SCAN": ["Left free, it lost some of the symmetry of r²SCAN's structure in the small supercell, but gained under 1 meV by that. The single k-point lacks that symmetry too and is the likely cause, so it was relaxed again with the symmetry held, and that is the structure used."], "on PBEsol": ["Left free, it lost some of the symmetry of r²SCAN's structure in the small supercell, but gained under 1 meV by that. The single k-point lacks that symmetry too and is the likely cause, so it was relaxed again with the symmetry held, and that is the structure used."]}, "run_times": ["r²SCAN relaxation in VASP, 3 runs (65 to 217 atoms): 646 to 1,657 s each on 32 vCPUs (AMD EPYC, Intel Xeon).", "r²SCAN relaxation in VASP (65 atoms): 72 s on 16 vCPUs (AMD EPYC).", "r²SCAN force constants in VASP (65 atoms): 622 s on 16 vCPUs (AMD EPYC).", "the change in the force constants, and the supercell's stability, 4 runs: 1 to 2 s each on 4 vCPUs (AMD EPYC, Intel Xeon).", "r²SCAN force constants in VASP, 3 runs (217 atoms): 1,470 to 3,562 s each on 32 vCPUs (AMD EPYC, Intel Xeon).", "the T-matrix, and the Boltzmann equation in phono3py, 3 runs: 285 to 407 s each on 16 vCPUs (AMD EPYC, Intel Xeon).", "the scattering's phase shifts, for any resonances, 3 runs: 70 to 76 s each on 16 vCPUs (Intel Xeon).", "HSE06 relaxation in VASP (65 atoms): 436 s on 16 vCPUs (AMD EPYC).", "HSE06 force constants in VASP (65 atoms): 1,829 s on 16 vCPUs (AMD EPYC).", "PBEsol relaxation in VASP, 2 runs (65 atoms): 56 to 145 s each on 16 vCPUs (AMD EPYC).", "PBEsol force constants in VASP (65 atoms): 293 s on 16 vCPUs (AMD EPYC)."]}